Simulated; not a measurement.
{"material": "amorphous SiO₂/largely crystalline HfO₂ with an oxide layer of 75% Sn and 25% Sr", "family": "dipole layers between amorphous silica and largely crystalline hafnia", "design": {"dopant": "Sr", "codopant": "Sn", "share": 75}, "added_cations_1e14_per_cm2": {"Sn": 5.44, "Sr": 1.81}, "method": "Learned potentials made this structure. NEP89 quenched the two films, and PET-MAD relaxed them, and then, with every mass set to 25 u, melted the middle of the stack at 5000 K, held it at 3200 K for 4.5 ps, cooled it to 1400 K in 9 ps and then to 100 K, and relaxed it. r²SCAN at 500 eV (PAW, Γ point, dipole correction) then relaxed it for up to 12 steps, towards 0.12 eV/Å. Atoms tagged 0 stayed where the potentials put them, and those tagged 2 moved as one body. The undoped stacks' and crystalline oxides' values were calculated beforehand in the DFT code, with the same PAW files. A threshold shift is the vacuum step of a blank, which is the same stack with a layer of HfO₂, less this stack's.", "check_against_measurements": "This method missed its check: for six elements, differences between mean shifts were 0.32 V off, where 0.25 was allowed and predicting no change gives 0.44. That supports a large change's direction, and not its size. The other quantities are unchecked. No measured shift was compared for Sn. Measured with Sr alone, in other stacks: the most negative of five caps of unknown dose (Kirsch et al., Applied Physics Letters, 2008), whose shifts were 0.25 to 0.6 V in size (Sivasubramani et al., VLSI Symposium 2007).", "limits": "There is no silicon channel, gate metal or fixed charge, and the layer was put at the interface by hand. The potentials have no explicit long-range electrostatics. PET-MAD's energies favour large dipoles more than r²SCAN's do, so it probably exaggerates differences between layers. The slab's free faces can set its gap. The melt's height is fixed by an assumed volume for each oxide, which the added thickness mostly repeats.", "note": "This is one small glass. Its step scatters from glass to glass by 0.6 to 1.2 V, depending on the layer, so only the mean of many is a prediction. A state's shares are as the DFT code divides it among the atoms, and another division would give other shares.", "zero_of_the_shifts": "The blank only adds HfO₂ to HfO₂, which should shift nothing, yet its vacuum step lies 0.26 ± 0.05 V from that of the stack with no layer, for an unknown cause. So the zero of these shifts is unsure by about that much, and those from the blank were mostly more negative than the measured ones.", "threshold_shift_of_all_cells_V": {"mean": -0.288, "standard_error": 0.073, "cells": 123, "mean_from_the_stack_with_no_layer": -0.022}, "r2SCAN": {"vacuum_step_hafnia_less_silica_eV": -1.66, "slab_gap_eV": 2.203, "highest_filled_state_shares": {"O": 0.94, "Si": 0.05, "Hf": 0.0, "Sr": 0.01, "Sn": 0.0}, "lowest_empty_state_shares": {"O": 0.58, "Si": 0.04, "Hf": 0.04, "Sr": 0.0, "Sn": 0.33}, "threshold_shift_V": -0.343, "largest_force_left_eV_per_angstrom": 0.13, "dopants": {"Sn": {"effective_coordination_number": 5.17, "oxygen_bond_angstrom": 2.041, "share_of_its_oxygens_on_Si": 0.7, "share_of_its_oxygens_on_Hf": 0.33}, "Sr": {"effective_coordination_number": 4.12, "oxygen_bond_angstrom": 2.51, "share_of_its_oxygens_on_Si": 0.9, "share_of_its_oxygens_on_Hf": 0.2}}, "Si_O_Si_bridges": 33, "oxygens_on_one_Si": 31, "O_O_bonds": 0}, "structure_from_the_learned_potentials": {"cell_angstrom": [10.5, 10.5, 30.0], "elements": "O O Si O Si Si Si O O O O Si O O O O O O O Si O Si O Si O Si Si O O Si O Si O O O O O Si O O Si O Si Si O O Si O O O O Si Si O O O Si O Si O O O O O O O O Si O Si Si O Hf O O Hf O Hf O O Hf O Hf O O O O O Hf Hf O O Hf O O O O Hf O O Hf O O O O O O O Hf Hf O O O O Hf O Hf O Hf Hf O O Hf Hf Hf O O Hf O O Hf O Hf O O O O Hf O Hf O O O O O Sr Sn O Sn O O O O O Sn O Sn Sn O O O O O Sn Sr O", "tags": "0111000110110110100101010110110110111100010001011111101100011000100111012211111112222121122112112121121111221221212222211222112122222111221121211111111111111111111111", "positions_angstrom": [[1.367, 3.552, 9.241], [1.402, 3.715, 11.883], [6.802, 4.965, 9.819], [4.786, 2.01, 12.94], [2.68, 0.043, 7.446], [1.785, 3.06, 7.745], [7.221, 2.867, 6.13], [3.354, 0.114, 15.609], [8.688, 7.914, 10.46], [1.906, 1.447, 7.678], [6.514, 8.859, 11.415], [3.465, 9.156, 12.253], [5.672, 4.278, 8.833], [1.409, 5.576, 17.041], [6.922, 5.896, 14.935], [3.459, 10.0, 8.792], [2.246, 8.818, 13.356], [0.466, 3.497, 6.82], [2.461, 7.602, 8.771], [4.339, 3.106, 17.339], [6.526, 1.433, 5.728], [1.66, 6.819, 16.043], [8.234, 2.994, 7.482], [7.263, 7.446, 11.23], [9.153, 5.465, 6.752], [8.264, 6.151, 14.006], [1.941, 1.694, 17.946], [6.089, 9.77, 6.962], [8.004, 0.609, 11.512], [6.9, 10.288, 10.702], [8.081, 5.749, 9.07], [10.156, 8.556, 10.841], [1.254, 1.487, 11.164], [5.876, 3.805, 6.343], [9.774, 1.212, 19.935], [10.049, 9.551, 12.17], [6.258, 6.38, 10.52], [1.982, 2.846, 10.579], [10.291, 7.312, 8.065], [7.688, 7.738, 7.54], [4.943, 3.433, 7.653], [8.192, 3.354, 17.132], [8.811, 6.591, 7.873], [9.366, 3.856, 6.6], [3.839, 0.305, 6.298], [3.624, 8.294, 10.919], [5.399, 0.698, 6.695], [3.575, 2.532, 10.584], [10.027, 2.073, 13.097], [7.771, 6.621, 12.516], [3.331, 0.209, 11.864], [1.033, 2.219, 12.626], [6.912, 9.304, 15.465], [5.242, 8.067, 8.752], [7.46, 3.966, 10.824], [1.237, 6.559, 14.523], [3.756, 8.474, 9.324], [8.5, 3.417, 5.21], [6.584, 8.789, 8.13], [5.571, 0.736, 10.642], [0.39, 7.307, 11.64], [1.533, 9.385, 7.149], [3.312, 3.668, 7.443], [7.314, 9.8, 9.179], [9.637, 8.911, 18.586], [0.505, 9.265, 9.542], [5.182, 1.82, 7.885], [8.394, 4.488, 18.287], [7.475, 9.575, 14.01], [4.383, 1.396, 11.488], [1.046, 8.33, 8.328], [10.249, 9.947, 14.659], [8.482, 9.678, 23.256], [4.984, 0.613, 24.783], [5.376, 1.998, 17.982], [4.959, 0.336, 19.33], [1.514, 9.009, 20.954], [4.947, 5.399, 19.299], [6.945, 1.245, 19.77], [5.005, 9.517, 21.114], [10.382, 2.87, 20.666], [10.23, 5.546, 22.974], [1.478, 4.426, 23.26], [3.232, 0.29, 22.971], [3.231, 5.537, 22.965], [8.465, 3.64, 21.231], [10.232, 0.295, 22.963], [6.95, 4.402, 19.164], [1.403, 5.124, 19.026], [6.732, 7.013, 24.356], [1.48, 0.612, 24.784], [4.777, 4.7, 17.128], [6.689, 8.234, 20.761], [1.478, 3.054, 24.734], [6.769, 9.248, 18.977], [0.465, 6.624, 19.845], [4.977, 3.055, 24.738], [7.059, 1.839, 16.342], [3.23, 3.011, 22.778], [8.662, 0.626, 17.239], [6.624, 2.982, 20.715], [8.479, 5.865, 24.79], [8.198, 7.101, 20.047], [1.567, 4.292, 21.001], [3.092, 6.344, 19.369], [0.92, 0.741, 17.193], [10.231, 8.268, 22.777], [6.731, 8.267, 22.773], [5.446, 6.283, 16.11], [10.232, 7.016, 24.362], [4.982, 5.864, 24.779], [5.175, 6.955, 20.616], [10.232, 3.019, 22.776], [9.789, 4.28, 19.103], [3.232, 7.01, 24.352], [3.232, 8.263, 22.769], [10.233, 1.762, 24.358], [6.733, 0.294, 22.966], [6.732, 1.76, 24.361], [2.992, 2.621, 20.664], [8.502, 9.463, 21.104], [8.483, 0.612, 24.784], [1.481, 9.677, 23.255], [3.232, 1.76, 24.362], [10.221, 8.209, 20.585], [5.054, 4.295, 21.063], [8.481, 8.307, 24.729], [3.363, 8.15, 20.432], [4.981, 8.305, 24.727], [8.484, 3.054, 24.731], [4.981, 4.422, 23.259], [6.732, 5.542, 22.968], [8.482, 4.429, 23.261], [4.683, 8.908, 13.278], [3.863, 9.168, 18.9], [8.617, 5.86, 17.444], [1.484, 8.306, 24.728], [4.983, 9.676, 23.255], [1.45, 1.683, 21.26], [8.438, 0.134, 19.183], [1.484, 5.864, 24.785], [1.27, 2.905, 18.821], [6.726, 3.015, 22.78], [4.788, 1.693, 20.834], [8.064, 1.742, 14.712], [10.03, 3.335, 15.349], [0.296, 8.095, 13.57], [9.107, 4.81, 13.83], [7.945, 7.575, 18.093], [3.675, 3.748, 18.906], [8.102, 8.663, 16.434], [1.126, 8.29, 16.508], [9.186, 7.374, 14.494], [2.87, 2.5, 16.771], [10.184, 9.748, 16.646], [5.638, 8.248, 15.576], [3.711, 8.837, 14.985], [8.808, 0.41, 13.316], [3.384, 7.057, 15.896], [6.204, 0.066, 16.16], [1.943, 2.155, 13.964], [6.038, 6.751, 17.928], [3.03, 1.116, 19.014], [3.778, 1.752, 14.623], [9.534, 4.777, 11.438], [5.107, 2.755, 15.709]]}, "structure_after_r2SCAN": {"cell_angstrom": [10.5, 10.5, 30.0], "elements": "O O Si O Si Si Si O O O O Si O O O O O O O Si O Si O Si O Si Si O O Si O Si O O O O O Si O O Si O Si Si O O Si O O O O Si Si O O O Si O Si O O O O O O O O Si O Si Si O Hf O O Hf O Hf O O Hf O Hf O O O O O Hf Hf O O Hf O O O O Hf O O Hf O O O O O O O Hf Hf O O O O Hf O Hf O Hf Hf O O Hf Hf Hf O O Hf O O Hf O Hf O O O O Hf O Hf O O O O O Sr Sn O Sn O O O O O Sn O Sn Sn O O O O O Sn Sr O", "tags": "0111000110110110100101010110110110111100010001011111101100011000100111012211111112222121122112112121121111221221212222211222112122222111221121211111111111111111111111", "positions_angstrom": [[1.367, 3.552, 9.241], [1.504, 3.708, 11.862], [6.788, 4.984, 9.826], [4.953, 2.292, 12.798], [2.68, 0.043, 7.446], [1.785, 3.06, 7.745], [7.221, 2.867, 6.13], [3.92, 0.286, 15.468], [8.703, 7.947, 10.428], [1.906, 1.447, 7.678], [6.549, 8.908, 11.436], [3.631, 9.173, 12.289], [5.672, 4.278, 8.833], [1.79, 5.68, 16.983], [7.179, 6.052, 14.92], [3.459, 10.0, 8.792], [2.328, 8.977, 13.326], [0.466, 3.497, 6.82], [2.461, 7.602, 8.771], [4.78, 3.298, 17.187], [6.526, 1.433, 5.728], [2.06, 6.796, 15.873], [8.234, 2.994, 7.482], [7.282, 7.483, 11.198], [9.153, 5.465, 6.752], [8.44, 6.256, 13.904], [2.486, 1.76, 17.799], [6.089, 9.77, 6.962], [8.075, 0.599, 11.584], [6.978, 10.325, 10.71], [8.081, 5.749, 9.07], [10.169, 8.57, 10.83], [1.439, 1.456, 11.184], [5.876, 3.805, 6.343], [10.404, 1.138, 19.883], [10.085, 9.551, 12.161], [6.263, 6.422, 10.496], [2.07, 2.848, 10.554], [10.291, 7.312, 8.065], [7.688, 7.738, 7.54], [4.943, 3.433, 7.653], [8.8, 3.409, 17.153], [8.811, 6.591, 7.873], [9.366, 3.856, 6.6], [3.839, 0.305, 6.298], [3.646, 8.354, 10.92], [5.399, 0.698, 6.695], [3.658, 2.542, 10.48], [10.224, 2.043, 13.132], [7.815, 6.656, 12.46], [3.65, 0.26, 11.994], [1.218, 2.21, 12.639], [7.032, 9.514, 15.775], [5.242, 8.067, 8.752], [7.445, 3.995, 10.84], [1.362, 6.531, 14.461], [3.756, 8.474, 9.324], [8.5, 3.417, 5.21], [6.584, 8.789, 8.13], [5.712, 0.839, 10.574], [0.448, 7.313, 11.566], [1.533, 9.385, 7.149], [3.312, 3.668, 7.443], [7.314, 9.8, 9.179], [10.234, 8.899, 18.362], [0.505, 9.265, 9.542], [5.182, 1.82, 7.885], [9.0, 4.594, 18.26], [7.397, 9.955, 14.288], [4.546, 1.506, 11.437], [1.046, 8.33, 8.328], [10.463, 9.96, 14.602], [9.107, 9.67, 23.116], [5.609, 0.606, 24.643], [5.914, 2.441, 17.985], [5.615, 0.357, 19.001], [2.129, 9.075, 20.836], [5.477, 5.452, 19.2], [7.603, 1.4, 19.362], [5.619, 9.517, 20.957], [10.994, 2.849, 20.524], [10.854, 5.538, 22.834], [2.102, 4.419, 23.12], [3.857, 0.282, 22.831], [3.855, 5.529, 22.825], [9.069, 3.571, 21.083], [10.857, 0.287, 22.823], [7.556, 4.54, 19.111], [2.028, 5.132, 18.948], [7.356, 7.005, 24.216], [2.104, 0.604, 24.644], [5.148, 4.888, 17.012], [7.269, 8.209, 20.647], [2.102, 3.046, 24.594], [7.355, 9.285, 18.934], [1.126, 6.656, 19.834], [5.601, 3.048, 24.598], [7.538, 1.975, 16.509], [3.854, 3.004, 22.638], [9.241, 0.66, 17.147], [7.212, 2.997, 20.533], [9.104, 5.858, 24.65], [8.806, 7.127, 19.905], [2.173, 4.277, 20.883], [3.669, 6.46, 19.23], [1.558, 0.722, 17.047], [10.855, 8.261, 22.637], [7.355, 8.259, 22.633], [5.759, 6.526, 16.08], [10.856, 7.008, 24.222], [5.606, 5.856, 24.639], [5.74, 6.946, 20.544], [10.857, 3.011, 22.636], [10.391, 4.403, 19.068], [3.856, 7.003, 24.212], [3.856, 8.255, 22.629], [10.857, 1.754, 24.218], [7.357, 0.286, 22.826], [7.357, 1.752, 24.221], [3.671, 2.622, 20.538], [9.099, 9.468, 20.974], [9.107, 0.604, 24.644], [2.106, 9.669, 23.115], [3.856, 1.752, 24.222], [10.856, 8.241, 20.466], [5.603, 4.252, 20.911], [9.105, 8.3, 24.589], [3.972, 8.23, 20.304], [5.605, 8.297, 24.587], [9.108, 3.046, 24.591], [5.605, 4.414, 23.119], [7.357, 5.534, 22.828], [9.106, 4.421, 23.121], [4.74, 8.684, 13.343], [4.441, 9.228, 18.733], [9.193, 5.904, 17.311], [2.108, 8.298, 24.588], [5.607, 9.668, 23.115], [2.118, 1.689, 21.09], [9.037, 0.123, 19.102], [2.108, 5.857, 24.645], [1.715, 2.902, 18.651], [7.351, 3.007, 22.64], [5.47, 1.648, 20.613], [8.329, 1.888, 14.773], [10.38, 3.609, 15.229], [0.482, 8.12, 13.474], [9.289, 4.926, 13.695], [8.465, 7.586, 17.972], [4.019, 3.924, 18.798], [8.306, 8.693, 16.378], [1.821, 8.445, 16.192], [9.335, 7.511, 14.345], [3.307, 2.679, 16.624], [10.723, 9.873, 16.544], [5.697, 8.549, 15.812], [3.75, 8.932, 15.038], [8.914, 0.456, 13.394], [3.714, 6.95, 15.617], [6.567, 0.202, 16.82], [2.18, 2.23, 13.95], [6.543, 6.81, 17.884], [3.676, 1.223, 18.767], [4.093, 1.969, 14.535], [9.582, 4.757, 11.32], [5.536, 2.825, 15.639]]}, "run_times": ["melt and quench of 2 cells with the learned potential PET-MAD, 64 runs (166 atoms): 2,169 to 5,450 s each on 4 vCPUs (AMD EPYC, Intel Xeon).", "r²SCAN relaxation, 127 runs (166 atoms): 110 to 1,096 s each on 16 vCPUs (AMD EPYC, Intel Xeon).", "HSE06 single point, 4 runs (166 atoms): 696 to 1,161 s each on 16 vCPUs (Intel Xeon)."]}